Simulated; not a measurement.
{"formula": "SrCa2HgF8", "space_group": "Pmmm", "property": "spin–orbit splittings at the band edges", "method": {"name": "r²SCAN with spin–orbit coupling", "program": "dft", "known_error": "In our tests on 11 semiconductors with no atom heavier than tellurium, r²SCAN's split-off energies were typically 5% under the measured ones (in Carrier and Wei, arXiv:cond-mat/0403409), while its gaps are usually too narrow, and its spin splittings have had only one test against measurement (Sakano et al., arXiv:1205.3005)."}, "notes": ["The bands, and so the gap, were made self-consistent with spin–orbit coupling, with no atom moved.", "The crystal has an inversion, which with time reversal keeps every level twofold, so no band's spins are split.", "The remaining notes are on the crystal's structure and ground state.", "The gap of a halide in r²SCAN is typically 25 to 35% too narrow, by our tests.", "With spin–orbit coupling a gap in r²SCAN is usually too narrow, so it needn't be nearer the real one than the gap without."], "structure": {"cell": {"a": 3.93, "b": 5.586, "c": 7.826}, "sites": [["Sr", "1a", 0, 0, 0], ["Ca", "2t", 0.5, 0.5, 0.2541], ["Hg", "1c", 0, 0, 0.5], ["F", "2o", 0.5, 0.2642, 0], ["F", "2p", 0.5, 0.2547, 0.5], ["F", "4u", 0, 0.2601, 0.256]], "relaxed_in": "r²SCAN", "starting_structure": "a calculated one from the Alexandria database"}, "values": {"r²SCAN_gap_without_the_coupling_eV": 3.88, "r²SCAN_gap_with_the_coupling_eV": 3.69, "valence_top_at": "Γ", "conduction_bottom_at": "Γ", "valence_spin_splitting_meV": 0, "valence_spin_splitting_coefficient_α_eV_Å": 0, "conduction_spin_splitting_meV": 0, "conduction_spin_splitting_coefficient_α_eV_Å": 0}, "ground_state": {"method": "r²SCAN", "program": "dft", "energy_above_hull_meV_per_atom": 10, "magnetic_order": "none"}, "notes_on_the_results": {"notes": ["Without the coupling, neither edge is a threefold level that lies clear of the other bands, so no split-off energy is given."]}, "run_times": {"this_property": ["r²SCAN+SOC single point with band energies (12 atoms, 48 k-points, with a search for the band edges over many further k-points): 13 s on 16 vCPUs (Intel Xeon)."]}}